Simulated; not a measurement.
{"formula": "InPS4", "space_group": "I-4", "property": "point defect", "of": {"defect": "Mn on In's site"}, "method": {"name": "r²SCAN supercell at one k-point, searched from several starting structures in PBEsol, corrected for its size, and set against HSE06's band edges", "program": "VASP 6.6.1, with our DFT code for the band edges and the permittivity, and pydefect 0.10.1 for the correction", "known_error": "Twenty-nine levels of Ti to Cu, nearly all in tetrahedral semiconductors, were 0.2 eV from measured ones on average, but both in gaps of over 3.5 eV were 0.8 too high; formation energies were 0.5 eV off for Schottky and Frenkel pairs, nearly all in halides, and a like calculation of neutral oxygen vacancies was 0.8 eV off."}, "notes": ["Charges from +4 to −2 were calculated, in a supercell of 48 atoms whose images lie 11.5 Å apart. There, at one mean-value k-point, away from Γ, VASP relaxed 35 defect structures with PBEsol, and then, with r²SCAN, the best at each charge that the defect held. A relaxation stops, often at its first step in the second functional, once it is predicted to gain under 4 meV more in the first or 8 meV in the second, and that gain is counted. One that runs out of steps may have up to 50 meV left. The size correction (after Kumagai and Oba) uses a static permittivity of 7.6 to 10.1 by axis.", "Where Mn has a partly filled d or f shell, its levels are less sure, since r²SCAN misplaces such a shell.", "The remaining notes are on the crystal's structure and ground state.", "The gap in r²SCAN is typically 20 to 30% too narrow, by our tests."], "caution": "Some of these results are doubtful; see the notes after them.", "values": {"host_band_gap_eV": 3.5, "stable_charges": [1, 0, -1], "transition_levels": [{"charges": "+1/0", "above_valence_band_eV": 0.31, "below_conduction_band_eV": 3.19}, {"charges": "0/-1", "above_valence_band_eV": 1.19, "below_conduction_band_eV": 2.3}], "formation_energy_with_fermi_level_at_valence_band_top_eV": {"+2": 0.77, "+1": 0.48, "0": 0.8, "-1": 1.99, "-2": 5.87}, "formation_energy_with_fermi_level_in_mid_gap_eV": 0.24, "growth_for_these_energies": {"favours_the_defect": "most", "chemical_potentials_from_elements_at_0_K_eV": {"Mn": -2.29, "In": -1.92}, "in_equilibrium_with": ["elemental S", "solid MnPS₃ from the Materials Project"]}, "unpaired_electrons": {"+1": 3, "0": 4, "-1": 5}, "capture_of_a_carrier": {"charge_before": 0, "captures": "electron", "zero_phonon_line_eV": 2.3, "relaxation_energy_eV": 0.48, "mean_phonon_energy_meV": 42, "huang_rhys_factor": null, "classical_barrier_to_nonradiative_capture_eV": null, "emission_peak_if_radiative_eV": 1.83, "emission_width_at_300_K_eV": 0.41}}, "structure": {"cell": {"a": 5.757, "c": 9.043}, "sites": [["In", "2a", 0, 0, 0], ["P", "2c", 0, 0.5, 0.25], ["S", "8g", 0.1953, 0.2688, 0.3693]], "relaxed_in": "r²SCAN", "starting_structure": "a measured one from the Crystallography Open Database"}, "ground_state": {"method": "r²SCAN", "program": "our DFT code", "energy_above_hull_meV_per_atom": 0, "magnetic_order": "none"}, "notes_on_the_results": {"notes": ["Aligned by the mean electrostatic potential, HSE06's valence-band top lies 0.42 eV below r²SCAN's, and its conduction-band bottom 0.18 eV above r²SCAN's, whose gap is 2.89 eV with the supercell's settings. Unless it is said below, a deep level stays put while those edges move, so its depth changes by that edge's shift.", "At a charge of +1, with three unpaired electrons and 85% of the atoms' spin on one Mn, it has 4 S at 2.25 to 2.28 Å, where In had 4 S at 2.50 Å, and lies 0.3 Å off the site. At a charge of 0, with four unpaired electrons and 94% of the atoms' spin on one Mn, it has 4 S at 2.35 Å, where In had 4 S at 2.50 Å. At a charge of −1, with five unpaired electrons and 97% of the atoms' spin on one Mn, it has 4 S at 2.42 Å, where In had 4 S at 2.50 Å.", "At a charge of 0 the defect can capture an electron from the conduction-band bottom, which frees 2.30 eV. The atoms then move, by 3.3 amu^½ Å in mass-weighted distance, and give 0.48 eV to phonons, so the emission peaks at 1.83 eV. Of that relaxation, 0.15 eV is the correction for the cell's size, mostly for the ions' polarisation beyond it. The motion and its forces are only those within the cell. By the forces that set off that motion, the phonons' mean energy is 42 meV. That makes the band 0.33 eV wide at half its height in the cold, and 0.41 eV at 300 K. The classical barrier to capture and the Huang–Rhys factor are too sensitive to the small forces that were left on the initial structure to be given. Any error in HSE06's gap passes into these energies. Stiff modes rule the phonons' mean energy, so a Huang–Rhys factor made from it would be a lower bound. This isn't the light of a transition within Mn's own d or f shells, which wasn't calculated. The electron is taken from its band's edge, though by this method it first traps itself in this crystal, by 0.51 eV, which would lower the zero-phonon line by as much. In our tests in GaN, this method's emission peaks were 0.15 to 0.9 eV too low.", "With the Fermi level at the valence-band top, the formation energy is 3.26 eV at a charge of +4. By these runs that charge is never stable, and in a larger cell the defect may not keep it.", "Elemental Mn is taken as antiferromagnetic, body-centred cubic δ-Mn. That came out below α-Mn, the real form at room temperature, in the collinear magnetic orders that we calculated. With the Fermi level less than 1.51 eV below the conduction-band bottom its energy is below zero, so it would form until it had pushed the Fermi level back.", "At a charge of +2, where it isn't stable, the last carriers may be the band's own, which only so small a cell holds near the defect. The level (+1/0) lies inside r²SCAN's own valence band, and would leave the gap if it moved with that edge to HSE06's. Only the nearest neighbours are listed, so longer bonds may be left out. HSE06 often makes so wide a gap too narrow, by a few tenths of an eV or, in the widest, by over 2 eV, so levels may lie further from one edge or both than is given, and one just inside the true gap may be missed. The edges' error also passes into the formation energies of charged states, and of those with a shallow or localised carrier.", "The remaining notes are on the crystal's structure and ground state.", "Learned potentials relaxed some other structures of this formula and put them higher, and DFT didn't calculate them, so one may still be lower."]}, "run_times": {"this_property": ["Our DFT code, r²SCAN single point (6 atoms, 4×4×4 k-mesh): 6 s on 4 vCPUs (AMD EPYC).", "Our DFT code, HSE06 single point with band energies (6 atoms, 4×4×4 k-mesh, bands at 1 k-point): 15 s on 16 vCPUs (AMD EPYC).", "Our DFT code, r²SCAN single point with band energies (6 atoms, 5×5×5 k-mesh, bands at 4 k-points): 7 s on 4 vCPUs (AMD EPYC).", "Our DFT code, r²SCAN DFPT Γ-point phonons, permittivity and Born charges with their ground state (6 atoms, 5×5×5 k-mesh, further k-points of its own for the field's response): 17 s on 16 vCPUs (AMD EPYC).", "pydefect, finite-size charge corrections, 42 runs: 2 to 3 s each on 4 vCPUs (AMD EPYC), summing to 90 s.", "Its runs, timed or not, include those on the perfect crystal, and any on an element, but not those behind its hull of competing phases."]}}